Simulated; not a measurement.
{"subject": "A step of wet etching: the Si–H bond of Si(GeH₃)₃–H, attacked in water by H₃O⁺ (hydrolysis), with 3 further water molecules", "context": "The cluster is a free molecule that stands for one site of SiGe, with no lattice to hold it. The etchant is met in acid baths. Clusters and etchants are crossed systematically, so this needn't be a workable etch, and one step's rate isn't a film's etch rate.", "cluster_smiles": "[GeH3][Si:1]([GeH3])([GeH3])[H:2]", "etchant_smiles": "[OH3+:3]", "numbered_atoms": "1 is the centre, 2 leaves it, and 3 or an atom like it attacks. Protons on N, O, S and halogens are free to move, so the names are of the starting forms.", "total_charge": 1, "method": {"search": "A learned potential (OrbMol-v2), with a correction for the solvent that we fitted to DFT, searched at random for the complexes, intermediates and saddles, with protons passing directly or by way of the other molecules. It kept only paths on which the named etchant breaks the named bond, though a water may bind the centre too, and which leave the cluster's other bonds whole. So an attack by another of the molecules, on another bond or on a capping group may be faster. Most of that search ran on a quicker network that we taught to copy the potential, which then refined the lowest. All structures are closed shells, so no path by way of radicals, or of the solid's own electrons and holes, was searched.", "structures_and_vibrations": "B3LYP-D4 in PySCF, in a C-PCM continuum of water with SMD's radii (but at least 2 Å for metals), then converged the lowest candidates, followed each saddle downhill to both its ends by relaxations in short steps, and gave the vibrations, by differences of its forces. Its basis is def2-SVP on H to F, and def2-TZVP on heavier atoms without the main groups' f functions, with diffuse functions on N, chalcogens and halogens. Every structure, vibration and energy here is from DFT or beyond. ", "energies": "Final energies are single points by PySCF, in the def2-TZVPD basis with density fitting, in SMD's continuum of water at 25 °C, with SMD18's radii for Br and I and at least 2 Å for each metal. Elements past Kr have def2's scalar-relativistic core potentials, and there is no other relativity, no spin–orbit coupling and no counterpoise correction. The second continuum is C-PCM, with 1.2 times the van der Waals radii (1.32 Å for H, and at least 2.4 Å for metals) and no surface tensions. The values in a vacuum are on the same structures. There most ions with two or more negative charges don't bind their last electrons, which only the basis holds in. CCSD(T) is a composite estimate of its basis limit in a vacuum, with ωB97M-V's solvation energy added: Hartree–Fock in quadruple zeta, MP2's correlation extrapolated from triple and quadruple zeta (both by PySCF), and Psi4's DLPNO-CCSD(T) less its local MP2 in triple zeta, with its normal cut-offs, but for a tight one on pairs and looser ones on triples. The bases are jun-cc-pV(n+d)Z for H, B to F and Al to Cl, cc-pwCVnZ for the d block, and aug-cc-pwCVnZ less its highest diffuse shell for the heavier p block, with core potentials from Cu on. The d block's outer cores and the heavier p block's d shells are correlated, and other cores are frozen. On 14 small reactions of ours, the local approximation was 0.014 eV (0.6% of their mean size) from canonical CCSD(T) on average, and at most 0.04 eV (3%), and bound every complex a little too weakly.", "charges_and_bond_orders": "Charges, Wiberg's bond orders (both in intrinsic atomic orbitals) and frontier levels are ωB97M-V's in SMD. Atoms are numbered by their lines in that point's own structure, and angles are in degrees.", "free_energies": "A free energy adds to each method's energy the zero-point and thermal terms of a rigid rotor and harmonic oscillator, with Grimme's free-rotor entropy for soft modes, at 1 mol/L. Each state is the lowest arrangement that was found for it, with no symmetry number or entropy of conformers, so values are for one bond. Changes of conformer and of hydrogen bonds, the moves of protons away from an intermediate's centre or within the reactants' and products' complexes, and a metal's uptake of water are all taken to be fast.", "barriers_and_rates": "The barrier is the largest rise in free energy along the path, from the separate reactants, their complex, or any intermediate that is reached before that rise's top. B3LYP-D4, with estimated thermal terms, judges which minima off the path are so reached. But where such a minimum seemed deep enough to raise the barrier, and its way in lay within about 30 kJ/mol of that top, ωB97M-V at 25 °C settles it for all methods. Every method's barrier is along the path that is lowest by ωB97M-V, which needn't be its own lowest. Rates are Eyring's, with no tunnelling or recrossing. The continuum is that of pure water at 25 °C at every temperature, which is a rough stand-in for a hot or concentrated bath, and its own entropy is counted in the energy. Bringing molecules together costs a gas's entropy here, so a barrier from the separate reactants probably grows too fast with temperature, by roughly 15 kJ/mol in 100 K, and these rates give no reliable activation energy."}, "known_errors": "These calculations missed their check against measurements, in every method. On 31 measured rates of molecules in water, ωB97M-V's barriers are 13 kJ/mol (17%) off on average, which is over a hundredfold in rate. It orders 49 of 53 clearly different pairs of molecules' rates rightly, but its differences are about as far off as the measured ones are large. Against 19 etch rates of Si, Ge and their compounds, each taken as one site's barrier, it's 27 kJ/mol (30%) off, and orders only 16 of 21 clear pairs rightly, so it doesn't predict selectivities. Its 22 activation energies are 30 kJ/mol (51%) too low on average. No molecule tested an oxidation, fluoride's attack on Si, or any bond of Si or Ge but Si–O, and nothing tested HfO₂, ZrO₂, a low-k film or any III–V compound but AlN. For Si–Si and Si–H bonds, ωB97M-V's barriers are 4 kJ/mol (5%) off on average against five etch rates of silicon, in baths with no oxidant. H₃O⁺ has to stay beside the bond, and one of its own few waters attacks, so its barrier is probably higher than in a bath. Water's own path also runs in such a bath, so a barrier above water's doesn't mean that this etchant slows the step. In our own tests, three new searches in place of the one, with an earlier and less thorough way of following them up, moved 102 barriers by 4 kJ/mol (6%) on average, 13 of them by over 10, and by at most 26. Converging and vibrating the structures again in a triple-zeta basis on every atom moved 21 smaller cases' barriers by 1.2 kJ/mol (1.4%) on average, and by at most 4. The forces leave out the grid's response. Adding it, on a finer grid, moved 34 structures' free energies by 0.3 kJ/mol on average (0.4% of a typical barrier), and by at most 3.", "separate_reactants": {"about": "The zero of every level is the cluster alone at 1 mol/L, and the etchant together with its waters at 1 mol/L, each in the continuum.", "cluster": {"centre": "Si2", "centre's_charge": 0.14, "centre's_neighbours": [{"atoms": "Si2–H8", "group": "H, which leaves", "length_ang": 1.49, "bond_order": 0.96, "charge": -0.1}, {"atoms": "Si2–Ge1", "group": "GeH₃", "length_ang": 2.39, "bond_order": 0.99, "charge": 0.24, "angle_from_the_leaving_atom": 109}, {"atoms": "Si2–Ge3", "group": "GeH₃", "length_ang": 2.391, "bond_order": 0.99, "charge": 0.24, "angle_from_the_leaving_atom": 109}, {"atoms": "Si2–Ge4", "group": "GeH₃", "length_ang": 2.39, "bond_order": 0.99, "charge": 0.24, "angle_from_the_leaving_atom": 109}], "highest_filled_eV": -9.488, "lowest_empty_eV": 1.269}, "etchant_with_its_waters": {"molecules": "H₃O⁺ + 3 H₂O", "highest_filled_eV": -12.24, "imaginary_modes_counted_as_real_per_cm": ["30i"]}}, "mechanism": "direct: no adduct of the new group was found to lie on the path", "lowest_path_found": [{"point": "the reactants' complex", "molecules": "Ge₃SiH₁₀ + H₃O⁺ + 3 H₂O", "free_energy_at_25_C_kJ_per_mol": {"ωB97M-V": 36.0, "PBE0-D3(BJ)": 31.1, "r²SCAN-D4": 36.5, "LC-ωPBE-D3(BJ)": 34.1, "ωB97M-V in C-PCM": 60.9}, "energy_without_thermal_terms_by_ωB97M-V_kJ_per_mol": -29.2, "centre": "Si2", "centre's_charge": 0.13, "centre's_neighbours": [{"atoms": "Si2–H5", "group": "H, which leaves", "length_ang": 1.491, "bond_order": 0.96, "charge": -0.1}, {"atoms": "Si2–Ge1", "group": "GeH₃", "length_ang": 2.392, "bond_order": 0.99, "charge": 0.25, "angle_from_the_leaving_atom": 108}, {"atoms": "Si2–Ge3", "group": "GeH₃", "length_ang": 2.392, "bond_order": 0.99, "charge": 0.25, "angle_from_the_leaving_atom": 109}, {"atoms": "Si2–Ge4", "group": "GeH₃", "length_ang": 2.393, "bond_order": 0.99, "charge": 0.25, "angle_from_the_leaving_atom": 108}]}, {"point": "saddle 1", "what": "Between the two ends of its descents, Si2–O8 forms, Si2–H5 breaks, H25 moves from O8 to O6, H26 moves from O7 to O9 and H27 moves from O9 to H5.", "unstable_mode_per_cm": "646i", "that_mode_mostly_changes": ["O9–H27", "H5–H27"], "free_energy_at_25_C_kJ_per_mol": {"ωB97M-V": 141.1, "PBE0-D3(BJ)": 134.5, "r²SCAN-D4": 130.5, "LC-ωPBE-D3(BJ)": 140.1, "ωB97M-V in C-PCM": 158.6}, "energy_without_thermal_terms_by_ωB97M-V_kJ_per_mol": 85.5, "centre": "Si2", "centre's_charge": 0.34, "centre's_neighbours": [{"atoms": "Si2–H5", "group": "H₂, which leaves", "length_ang": 1.731, "bond_order": 0.38, "charge": -0.19}, {"atoms": "Si2–Ge1", "group": "GeH₃", "length_ang": 2.395, "bond_order": 0.97, "charge": 0.26, "angle_from_the_leaving_atom": 92}, {"atoms": "Si2–Ge3", "group": "GeH₃", "length_ang": 2.395, "bond_order": 0.97, "charge": 0.26, "angle_from_the_leaving_atom": 92}, {"atoms": "Si2–Ge4", "group": "GeH₃", "length_ang": 2.393, "bond_order": 0.97, "charge": 0.28, "angle_from_the_leaving_atom": 84}, {"atoms": "Si2–O8", "group": "OH₂", "length_ang": 2.072, "bond_order": 0.31, "charge": -0.71, "hydrogen_bonds_accepted": 0, "angle_from_the_leaving_atom": 175}], "other_changing_bonds": [{"atoms": "H5–H27", "length_ang": 0.95, "bond_order": 0.45}, {"atoms": "O9–H27", "length_ang": 1.32, "bond_order": 0.34}]}, {"point": "the products' complex", "molecules": "Ge₃SiH₁₀O + H₃O⁺ + H₂ + 2 H₂O", "free_energy_at_25_C_kJ_per_mol": {"r²SCAN-D4": 0.4}, "energy_without_thermal_terms_by_ωB97M-V_kJ_per_mol": -40.5, "centre": "Si2", "centre's_charge": 0.59, "centre's_neighbours": [{"atoms": "Si2–H5", "group": "H₂, which leaves", "length_ang": 3.72, "bond_order": 0, "charge": 0.0}, {"atoms": "Si2–Ge1", "group": "GeH₃", "length_ang": 2.393, "bond_order": 0.97, "charge": 0.23}, {"atoms": "Si2–Ge3", "group": "GeH₃", "length_ang": 2.398, "bond_order": 0.95, "charge": 0.21}, {"atoms": "Si2–Ge4", "group": "GeH₃", "length_ang": 2.396, "bond_order": 0.96, "charge": 0.22}, {"atoms": "Si2–O8", "group": "OH", "length_ang": 1.7, "bond_order": 0.7, "charge": -0.83, "hydrogen_bonds_accepted": 1}], "imaginary_modes_counted_as_real_per_cm": ["44i"]}], "barrier": {"range_over_the_methods_kJ_per_mol": 28.1, "that_range_as_percent_of_ωB97M-V's_barrier": 20, "by_ωB97M-V_it_runs": "from the separate reactants to saddle 1", "its_parts_by_ωB97M-V_kJ_per_mol": {"energy_in_a_vacuum": 82.9, "the_continuum": 2.6, "zero_point_energy": -0.2, "thermal_enthalpy": -0.7, "minus_T_times_entropy": 56.5}, "the_same_rise_by_the_structures'_B3LYP-D4_kJ_per_mol": 146.9}, "rates": [{"celsius": 25, "barrier_by_ωB97M-V_kJ_per_mol": 141.1, "log10_of_the_rate_per_second_with_1_mol_per_L_of_etchant": {"ωB97M-V": -11.9, "PBE0-D3(BJ)": -10.8, "r²SCAN-D4": -10.1, "LC-ωPBE-D3(BJ)": -11.7, "ωB97M-V in C-PCM": -15.0}, "log10_of_the_dilute_rate_constant_from_the_separate_reactants_by_ωB97M-V_L_per_mol_s": -11.9}, {"celsius": 80, "barrier_by_ωB97M-V_kJ_per_mol": 151.4, "log10_of_the_rate_per_second_with_1_mol_per_L_of_etchant": {"ωB97M-V": -9.5, "PBE0-D3(BJ)": -8.6, "r²SCAN-D4": -8.0, "LC-ωPBE-D3(BJ)": -9.4, "ωB97M-V in C-PCM": -12.1}}, {"celsius": 160, "barrier_by_ωB97M-V_kJ_per_mol": 166.2, "log10_of_the_rate_per_second_with_1_mol_per_L_of_etchant": {"ωB97M-V": -7.1, "PBE0-D3(BJ)": -6.3, "r²SCAN-D4": -5.8, "LC-ωPBE-D3(BJ)": -7.0, "ωB97M-V in C-PCM": -9.2}}], "net_reaction": {"about": "That bond's reaction with the neutral reagent, between separate molecules in the continuum with no explicit water, each at 1 mol/L but for water, which is pure. Against eight measured equilibria, ωB97M-V's net reactions are 28 kJ/mol (109%) too favourable for the four in which HF replaces a borate's OH, and 6 (47%) off on average for the rest.", "smiles": "O + [GeH3][SiH]([GeH3])[GeH3] >> O[Si]([GeH3])([GeH3])[GeH3] + [H][H]", "free_energy_at_25_C_kJ_per_mol": {"ωB97M-V": -39.4, "PBE0-D3(BJ)": -31.9, "r²SCAN-D4": -43.9, "LC-ωPBE-D3(BJ)": -35.0, "CCSD(T)": -37.6, "ωB97M-V in C-PCM": -46.9}, "energy_without_thermal_terms_by_ωB97M-V_kJ_per_mol": -25.1}, "starts_in_the_search": 10681, "series": ["Si–H, with H or GeH₃ on the centre, in which what changes is the number of GeH₃ groups on the centre", "Si–H, with OH or GeH₃ on the centre, in which what changes is the number of GeH₃ groups on the centre", "Si–H, with F or GeH₃ on the centre, in which what changes is the number of GeH₃ groups on the centre", "Si–H, with SiH₃ or GeH₃ on the centre, in which what changes is the number of GeH₃ groups on the centre", "M–H with three M′H₃ groups, in which what changes is the elements M and M′", "Si(GeH₃)₃–H with each etchant"], "structures_ang": {"the separate cluster": ["Ge -1.909 -0.690 0.993", "Si -0.333 0.466 -0.381", "Ge 1.278 1.575 0.994", "Ge 0.770 -1.084 -1.828", "H -2.629 0.277 1.957", "H -1.181 -1.755 1.840", "H -2.979 -1.405 0.141", "H -1.051 1.481 -1.202", "H 0.602 2.580 1.951", "H 2.040 0.540 1.848", "H 2.310 2.343 0.141", "H 1.814 -0.373 -2.716", "H 1.503 -2.151 -0.988", "H -0.236 -1.806 -2.750"], "the reactants' complex": ["Ge 2.600 -0.668 0.851", "Si 1.234 1.119 1.665", "Ge 1.683 3.125 0.441", "Ge -1.110 0.657 1.537", "H 1.589 1.339 3.096", "O -1.201 -1.707 -1.818", "O 0.265 0.368 -2.235", "O -3.597 -0.937 -1.261", "O -0.401 -2.988 0.268", "H 2.432 -0.863 -0.670", "H 2.250 -2.006 1.538", "H 4.089 -0.364 1.122", "H 3.193 3.444 0.410", "H 0.948 4.329 1.066", "H 1.194 2.972 -1.015", "H -1.894 1.645 2.428", "H -1.613 0.818 0.090", "H -1.450 -0.773 2.013", "H -2.154 -1.391 -1.618", "H -0.617 -0.879 -1.965", "H -0.859 -2.203 -0.990", "H -0.043 1.117 -1.698", "H 1.164 0.190 -1.909", "H -3.534 -0.162 -0.678", "H -4.103 -0.633 -2.032", "H 0.565 -3.080 0.307", "H -0.630 -2.469 1.058"], "saddle 1": ["Ge 1.512 1.213 -0.814", "Si 0.027 -0.663 -0.715", "Ge -1.641 -0.834 0.995", "Ge 0.274 -2.424 -2.317", "H 1.155 -1.597 0.209", "O -2.090 2.595 -0.852", "O 0.899 1.326 2.922", "O -1.358 0.313 -1.907", "O 1.959 -0.999 2.244", "H 1.674 1.659 -2.282", "H 0.920 2.399 -0.021", "H 2.899 0.878 -0.233", "H -2.980 -1.290 0.383", "H -1.210 -1.844 2.075", "H -1.864 0.537 1.668", "H -0.437 -2.076 -3.640", "H 1.772 -2.657 -2.598", "H -0.326 -3.728 -1.755", "H -2.790 2.456 -0.193", "H 1.611 -1.664 2.863", "H -1.324 2.901 -0.338", "H 1.156 1.995 2.267", "H -0.069 1.276 2.847", "H -1.107 0.457 -2.836", "H -1.671 1.203 -1.545", "H 1.545 -0.120 2.515", "H 1.465 -1.312 1.060"], "the products' complex": ["Ge 0.527 1.897 -1.124", "Si -0.967 0.062 -0.765", "Ge -2.563 0.616 0.937", "Ge -2.072 -0.575 -2.792", "H -1.903 -3.456 -0.003", "O 2.026 -0.744 1.342", "O 1.046 0.992 2.957", "O 0.026 -1.212 -0.235", "O 3.894 0.354 -0.037", "H -0.243 3.056 -1.785", "H 1.687 1.482 -2.055", "H 1.125 2.397 0.205", "H -1.858 1.116 2.219", "H -3.496 1.740 0.442", "H -3.425 -0.605 1.317", "H -1.046 -0.936 -3.886", "H -2.985 -1.797 -2.559", "H -2.940 0.595 -3.297", "H 1.262 -0.977 0.715", "H 2.770 -0.309 0.786", "H -1.334 -3.868 0.294", "H 0.108 1.121 2.729", "H 1.040 0.693 3.881", "H -0.390 -2.079 -0.085", "H 1.659 -0.051 2.005", "H 4.531 -0.294 -0.382", "H 3.520 0.784 -0.824"]}, "run_times": ["search by a learned potential (OrbMol-v2) plus a model of solvation (27 atoms): 854 s on 32 vCPUs (AMD EPYC).", "convergence of saddles, with the descents to their ends, by B3LYP-D4 in C-PCM water, in PySCF (27 atoms): 1,059 s on 8 vCPUs (AMD EPYC).", "relaxation of the lowest candidates by B3LYP-D4 in C-PCM water, in PySCF, 3 runs (15 to 27 atoms): 36 to 882 s each on 8 vCPUs (AMD EPYC).", "vibrations by B3LYP-D4 in C-PCM water, in PySCF, 5 runs (14 to 27 atoms): 179 to 1,306 s each on 16 vCPUs (AMD EPYC, Intel Xeon).", "search by a learned potential (OrbMol-v2) plus a model of solvation, 3 runs (13 to 15 atoms): 23 to 310 s each on 16 vCPUs (AMD EPYC, Intel Xeon).", "relaxation of the lowest candidates by B3LYP-D4 in C-PCM water, in PySCF, 4 runs (2 to 14 atoms): 12 to 132 s each on 4 vCPUs (AMD EPYC).", "vibrations by B3LYP-D4 in C-PCM water, in PySCF, 3 runs (2 to 13 atoms): 4 to 149 s each on 4 vCPUs (AMD EPYC, Intel Xeon).", "search by a learned potential (OrbMol-v2) plus a model of solvation, 2 runs (2 to 3 atoms): 10 to 13 s each on 4 vCPUs (AMD EPYC).", "def2-TZVPD single points in PySCF, in four functionals in SMD water, and in ωB97M-V also in C-PCM and a vacuum, 8 runs (2 to 27 atoms): 5 to 848 s each on 4 vCPUs (AMD EPYC)."]}